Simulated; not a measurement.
{"formula": "Ca2LaMn2O7", "space_group": "I4/mmm", "property": "magnetocrystalline anisotropy and orbital moments", "method": {"name": "r²SCAN with spin–orbit coupling, by second variation with a local stand-in for r²SCAN's exchange–correlation kernel in the spins' response", "program": "dft", "known_error": "On 20 ferromagnetic metals in our tests, given their measured structures and orders, it had the measured easy direction for 15 and the anisotropy constant within a factor of two for 10, but another order can reverse its sign."}, "notes": ["These values belong to the calculated collinear order, which may well not be the real one, and another order would have others.", "The finest k-mesh has 2,304 points, with 87 empty bands and a smearing of 0.1 eV.", "An element's sites are numbered as they come in the structure.", "The remaining notes are on the crystal's structure and ground state.", "r²SCAN+U can choose the wrong magnetic order, or give one to a crystal that really has none."], "caution": "The crystal's structure or ground state is in some doubt; see the notes after the results.", "values": {"anisotropy_constant_MJ_per_m3": null}, "structure": {"cell": {"a": 3.83, "c": 19.325}, "sites": [["Ca", "4e", 0, 0, 0.1851], ["La", "2a", 0, 0, 0], ["Mn", "4e", 0, 0, 0.3975], ["O", "2b", 0, 0, 0.5], ["O", "4e", 0, 0, 0.3007], ["O", "8g", 0, 0.5, 0.097]], "relaxed_in": "r²SCAN+U (U = 1.7 eV on Mn)", "starting_structure": "a calculated one from the Alexandria database"}, "ground_state": {"method": "r²SCAN+U", "program": "dft", "energy_above_hull_meV_per_atom": 13, "magnetic_order": "ferromagnetic", "kind_of_order_is_decided_in_this_method": false}, "notes_on_the_results": {"notes": ["None of the figures below is given as a value, since it is an oxide or a halide that comes out as a metal, which is often false and then spoils the anisotropy.", "Spin–orbit coupling is added to the collinear state by second variation. In r²SCAN the spin moments within atomic spheres are Mn 2.89, O2 0.03, O3 0.04 μB. This calculation leaves out the U, so its moments and gap differ from the ground state's. The net spin moment gives μ₀M = 0.58 T.", "The spins come out lying in the plane at right angles to c. Along c they cost 0.237 meV per magnetic atom more, so K = −0.54 MJ/m³, to within about 0.01 from the k-points and their smearing.", "Orbital moments within atomic spheres, in second variation, with the spins along c and then along a, and positive where parallel to the atom's spin: Mn −0.012 and −0.015 μB.", "The remaining notes are on the crystal's structure and ground state.", "Another structure of this formula, one from OQMD in space group Cmcm, lies 10 meV per atom below the crystal.", "The magnetic order is undecided, since the lowest states are too close to rank with confidence.", "The Mn ions lie on a symmetry axis and, by a rough count from the net moment, may have their d level partly filled, and no run started from a Jahn–Teller distortion that alternates from ion to ion. So r²SCAN+U could have missed a gap that needs such a distortion, or an order of the orbitals or charges.", "The crystal comes out as a metal with its U, which suits insulators: a U favours moments, and an order of charges or orbitals that would open a gap can be missed."]}, "run_times": {"this_property": ["r²SCAN single point with force-theorem magnetic anisotropy, 2 runs (12 atoms, 288 k-points, spin-polarised): 36 s and 62 s (2,304-point k-mesh for the non-self-consistent bands) on 16 vCPUs (AMD EPYC).", "pymatgen, Ewald sums of magnetic dipoles: 1 s on 4 vCPUs (AMD EPYC).", "Together these used 26 vCPU-minutes."]}}